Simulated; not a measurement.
{"formula": "La2NiPaS5", "space_group": "Cmc2_1", "property": "relaxed structure and formation energy", "method": {"name": "r²SCAN", "program": "dft", "known_error": "On compounds of Pa to Cm in our tests, with or without rVV10, it missed over 50 measured formation enthalpies by 0.07 to 0.08 eV per atom and 147 volumes by 2.2% on average. Its competing phases and elements may have used any of our builds. Put on one zero, their energies agreed within 0.13 meV per atom in nine of ten, but about one magnetic run in fifty ended in another state."}, "notes": ["A learned potential took the relaxation's first steps, and DFT finished it. No distortion of lower symmetry was looked for, except any that an order of spins or orbitals brings, so the crystal may be unstable against one.", "The hull is built from a list of measured and predicted phases of these elements, in the same method. Most of those were relaxed by a learned potential and then loosely by DFT, which in a few left the potential's cell as it was.", "In our tests the cohesive energies of 22 transition metals missed by 0.4 eV per atom on average, and a compound carries its elements' errors in proportion.", "In our tests the cohesive energies of Th to Cm missed by up to 1 eV per atom.", "A label such as La1 counts that element's sites, in the structure's order.", "Our list of phases has no other structure of this formula, so none was compared.", "Few compounds of Pa have been made, so a missing competing phase is likelier than usual.", "A partly filled 5f shell has several states in r²SCAN, and a calculation can end in one that is up to 0.1 eV per atom above the lowest, with another gap and another ranking of the magnetic orders. In our tests, r²SCAN's volumes for metals with moments on uranium, plutonium or americium ran from 6% too small to 15% too large.", "Protactinium has no stable isotope, so this crystal is radioactive.", "r²SCAN can give a metal moments that are too large, or that the real one lacks, and can choose the wrong order."], "caution": "Some of these results are doubtful; see the notes after them.", "structure": {"cell": {"a": 3.897, "b": 16.564, "c": 12.227}, "sites": [["La", "4a", 0, 0.1151, 0], ["La", "4a", 0, 0.1157, 0.3494], ["Ni", "4a", 0, 0.4416, 0.0708], ["Pa", "4a", 0, 0.1757, 0.6758], ["S", "4a", 0, 0.018, 0.6587], ["S", "4a", 0, 0.3039, 0.3358], ["S", "4a", 0, 0.3134, 0.0178], ["S", "4a", 0, 0.3414, 0.6737], ["S", "4a", 0, 0.4956, 0.4082]], "relaxed_in": "r²SCAN", "before_relaxation": {"source": "a calculated one from the Alexandria database", "space_group": "Cmc2_1", "cell": {"a": 3.895, "b": 16.49, "c": 12.224}, "sites": [["La", "4a", 0, 0.1148, 0], ["La", "4a", 0, 0.1169, 0.3507], ["Ni", "4a", 0, 0.44, 0.0704], ["Pa", "4a", 0, 0.1781, 0.6756], ["S", "4a", 0, 0.0205, 0.6593], ["S", "4a", 0, 0.3047, 0.3346], ["S", "4a", 0, 0.3105, 0.018], ["S", "4a", 0, 0.343, 0.6744], ["S", "4a", 0, 0.4958, 0.4074]]}}, "values": {"formation_energy_eV_per_atom": -2.006, "energy_above_hull_meV_per_atom": 81, "cohesive_energy_eV_per_atom": 5.75, "band_gap_eV": 0.0, "states_at_fermi_level_per_eV_per_atom": 0.14, "unenhanced_sommerfeld_coefficient_mJ_per_K2_per_mol_of_atoms": 0.33, "density_g_per_cm3": 6.12, "volume_Å3_per_atom": 21.93, "magnetic_order": "antiferromagnetic", "kind_of_order_is_decided_in_this_method": true, "net_moment_μB_per_formula_unit": 0.0, "formation_energy_with_spin_orbit_eV_per_atom": -2.009, "band_gap_with_spin_orbit_eV": 0.0, "states_at_fermi_level_with_spin_orbit_per_eV_per_atom": null, "dimensions_of_bonding": 3, "is_polar": true, "nearest_neighbours_Å": {"Ni–S": 2.22, "Pa–S": 2.62, "La–S": 2.88}, "neighbours": {"La1 and La2": "8 S at 2.88 to 3.29 Å", "Ni": "4 S (1 at 2.22, 1 at 2.24 and 2 at 2.32 Å) and 2 Pa at 3.04 Å [NiS₄ tetrahedron, angles 101 to 114°]", "Pa": "6 S (1 at 2.62, 3 at 2.75 and 2 at 2.78 Å) and 2 Ni at 3.04 Å [PaS₆ octahedron, angles 83 to 100°]", "S1": "2 Ni at 2.32 Å (114° apart), 1 Pa at 2.62 Å and 2 La at 2.94 and 3.22 Å", "S2": "2 Pa at 2.78 Å (89° apart) and 3 La (2 at 3.10 and 1 at 3.12 Å)", "S3": "1 Ni at 2.22 Å, 2 Pa at 2.75 Å and 3 La (2 at 3.07 and 1 at 3.29 Å)", "S4": "1 Pa at 2.75 Å and 4 La (2 at 2.97 and 2 at 2.99 Å)", "S5": "1 Ni at 2.24 Å and 4 La (2 at 2.88 and 2 at 2.90 Å)"}, "shortest_distances_of_other_pairs_Å": {"La–Ni": 3.47, "La–La": 3.9, "Ni–Ni": 3.9, "Pa–Pa": 3.9}, "lowest_mixture_of_other_formulas": [{"formula": "La2PaS5", "space_group": "Pnma", "share_of_atoms": 0.889, "formation_energy_eV_per_atom": -2.348, "structure_is_by_analogy": true}, {"formula": "Ni", "share_of_atoms": 0.111}], "energy_above_that_mixture_meV_per_atom": 81}, "notes_on_the_results": {"notes": ["The values with spin–orbit coupling rest on a further run, with no atom moved and the spins started along c. All the others leave it out. With Pa to Cm we haven't tested the coupling's effect on the formation energy against measurement, and it can differ much between functionals and between programs. The states vary steeply with energy near the Fermi level, so their average can be far from the density at that level itself.", "The states at the Fermi level are averaged over about 0.1 eV. Its bands overlap so little that this average may be what gives it most of them, so they and the Sommerfeld coefficient are only rough.", "Through its 8 S, La1 shares faces with 3 La, edges with 3 La, 2 Ni and 3 Pa, and corners with 4 La, 1 Ni and 3 Pa. Through its 8 S, La2 shares faces with 3 La, edges with 3 La, 2 Ni and 3 Pa, and corners with 4 La, 2 Ni and 3 Pa. Through its 4 S, Ni shares edges with 4 La and 2 Pa, and corners with 3 La and 2 Ni (Ni–S–Ni 114°). Through its 6 S, Pa shares edges with 6 La, 2 Ni and 2 Pa, and corners with 6 La.", "The formation energy is relative to double hcp La, ferromagnetic fcc Ni, tetragonal Pa and orthorhombic S₈.", "The moments on protactinium are the spins alone, without the orbital moment, which opposes the spin and is usually as large or larger. The real moments on protactinium, and their order, may be quite different, and in many such metals they vanish.", "It has no gap, as the valence and conduction bands overlap, by at least 0.08 eV. DFT can miss strong correlation in the 5f bands of protactinium, so the real states at the Fermi level may be quite different.", "With spin–orbit coupling it has no gap, as the valence and conduction bands overlap by at least 0.07 eV. Without it there is none, as they overlap by at least 0.08 eV. The two overlaps come from different k-points, so a change in them needn't all be the coupling's.", "Its bands, in r²SCAN, touch or overlap only slightly, and that functional can close a real gap."]}, "run_times": {"relaxation_and_ground_state": ["The learned potential PET-OMat, first guess at the structure, which DFT may not use (18 atoms): 8 s on 4 vCPUs (AMD EPYC).", "r²SCAN single point, 2 runs (18 atoms): 56 s (120 k-points, light settings) and 77 s (24 k-points, spin-polarised) on 4 vCPUs (Intel Xeon).", "r²SCAN single point, 13 runs (spin-polarised): from 24 s (18 atoms, 120 k-points, light settings) to 8.6 min (36 atoms, 90 k-points, light settings) on 16 vCPUs (Intel Xeon), summing to 24 min.", "r²SCAN relaxation (18 atoms, 120 k-points, spin-polarised, 7 steps): 2.2 min on 16 vCPUs (Intel Xeon).", "r²SCAN single point with band energies, 2 runs (18 atoms, 240 k-points, spin-polarised): 1.8 min (bands at 18 k-points) and 1.9 min (bands at 180 k-points) on 16 vCPUs.", "r²SCAN single point with density of states (18 atoms, 81 k-points, 648-point k-mesh for the density of states, spin-polarised): 3.6 min on 16 vCPUs (Intel Xeon).", "r²SCAN+SOC single point with density of states (18 atoms, 81 k-points, 648-point k-mesh for the density of states): 27 min on 16 vCPUs (Intel Xeon).", "r²SCAN+SOC single point with band energies (18 atoms, 81 k-points, bands at 14 k-points): 1.9 min on 16 vCPUs (Intel Xeon).", "Together these used 17 vCPU-hours."]}}